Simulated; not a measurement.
{"formula": "CsV(SO4)2", "space_group": "P-3", "property": "surface energy and band edges", "of": {"face": "(1 0 -1 1)", "termination": "half a plane of CsO2, with SO at 1.35 Å beneath it as cut"}, "method": {"name": "r²SCAN+U (U = 1 eV on V) on a slab", "program": "dft"}, "notes": ["The cut leaves half of one plane on each side, and a face that ends in a whole plane can have very different values.", "The cut breaks 12.5 Cs–O (3.11 to 3.63 Å) and 4.2 V–O (2.01 Å) bonds per nm², for the two new faces together.", "The slab is bare and stoichiometric. A learned potential (PET-OMat) chose its cut and starting positions, from which r²SCAN+U relaxed it.", "The remaining notes are on the crystal's structure and ground state.", "In our tests on oxides, the gap in r²SCAN with a U missed measured ones by 0.5 eV on average, and was about as often too wide as too narrow.", "r²SCAN+U can choose the wrong magnetic order, or give one to a crystal that really has none."], "caution": "Some of these results are doubtful; see the notes after them.", "structure": {"cell": {"a": 4.898, "c": 8.845}, "sites": [["Cs", "1a", 0, 0, 0], ["V", "1b", 0, 0, 0.5], ["S", "2d", "1/3", "2/3", 0.3102], ["O", "2d", "1/3", "2/3", 0.1459], ["O", "6g", 0.0713, 0.3614, 0.3666]], "relaxed_in": "r²SCAN+U (U = 1 eV on V)", "starting_structure": "a calculated one from the Materials Project", "slab": {"atoms": 72, "thickness_A": 11.5, "surface_cell": {"a": 9.8, "b": 10.11, "gamma": 76.0}}}, "values": {"surface_energy_J_per_m2": null, "ionisation_energy_eV": null, "electron_affinity_eV": null}, "ground_state": {"method": "r²SCAN+U", "program": "dft", "energy_above_hull_meV_per_atom": 0, "magnetic_order": "ferromagnetic", "kind_of_order_is_decided_in_this_method": false}, "notes_on_the_results": {"notes": ["More than 3.5 Å below the face, neighbouring atoms move 0.5 Å against each other as the slab relaxes, so it may no longer be a piece of this crystal. So its figures are unreliable, and none is given as a value.", "In the slab, the orbitals that have a U started from the crystal's own filling. The free atoms were slightly shaken. Some or all of the outer V ions ended in another filling than the crystal's. The outer ions' other fillings weren't searched, and one may lie lower.", "The remaining notes are on the crystal's structure and ground state.", "The magnetic order is undecided, since the lowest states are too close to rank with confidence."], "on_the_method": {"known_error": "None applies, since it gives no value."}}, "run_times": {"this_property": ["The learned potential PET-OMat, first guess at the structure, which DFT may not use (12 atoms): 11 s on 4 vCPUs (AMD EPYC).", "The learned potential PET-OMat, screening and relaxations of candidate slabs, 4 runs: from 2.4 min (at most 96 atoms, 1 face) to 8.4 min (at most 96 atoms, 12 faces) on 16 vCPUs (AMD EPYC), summing to 20 min.", "r²SCAN+U relaxation in a fixed cell, 8 runs (spin-polarised): from 24 s (12 atoms, 90 k-points, 6 steps) to 6.6 min (72 atoms, 4 k-points, cell with vacuum, 16 steps) on 16 vCPUs (AMD EPYC), summing to 17 min.", "r²SCAN+U single point, 9 runs (spin-polarised): from 11 s (24 atoms, 42 k-points) to 91 s (60 atoms, 15 k-points, cell with vacuum) on 16 vCPUs (AMD EPYC), summing to 6.8 min.", "r²SCAN+U single point (12 atoms, 90 k-points, spin-polarised): 24 s on 4 vCPUs (AMD EPYC).", "r²SCAN+U single point with band energies, 2 runs (15 k-points, bands at 29 k-points, spin-polarised, cell with vacuum): 2.8 min (60 atoms) and 3.6 min (72 atoms) on 16 vCPUs (AMD EPYC).", "r²SCAN+U single point with band energies (12 atoms, 48 k-points, bands at 1 k-point, spin-polarised): 10 s on 4 vCPUs (AMD EPYC).", "HSE06 single point with band energies (12 atoms, 48 k-points, bands at 1 k-point, spin-polarised): 17 s on 16 vCPUs (AMD EPYC).", "HSE06 single point, 2 runs (6 k-points, spin-polarised, cell with vacuum): 25 min (36 atoms) and 64 min (48 atoms) on 16 vCPUs (AMD EPYC).", "Together these used 37 vCPU-hours.", "These runs were for 3 cuts of its faces together."]}}